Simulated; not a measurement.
{"formula": "LaBi5O9", "space_group": "Cm", "property": "large polarons", "method": {"name": "r²SCAN+rVV10, by Fröhlich's model and Feynman's solution of it, from the band masses, the Born charges and the vibrations at Γ, with the response to a field in r²SCAN", "program": "dft", "known_error": "In our tests on six simple semiconductors and halides, the electrons' coupling lay within 20% of the value that follows from measurements in five (listed by Devreese, arXiv:cond-mat/0004497) and was half of it in CuCl (whose measured phonon we took from memory), and holes, edges of d or f bands and compounds of Pb, Bi or Po weren't tested."}, "notes": ["Spin–orbit coupling is left out. Where an edge is made of the levels of Bi, other than s levels, it can change that carrier's mass severalfold, and the other values change with the mass.", "Masses are in electron masses, at the polar phonons' energy from each band edge, and α is the Fröhlich coupling. The model leaves out short-range forces, which can trap a carrier whatever its α.", "Here k is in the reciprocal vectors of the cell that is given.", "The remaining notes are on the crystal's structure and ground state.", "The gap in r²SCAN+rVV10 is typically 20 to 30% too narrow, by our tests."], "caution": "Some of these results are doubtful; see the notes after them.", "values": {"electron_frohlich_coupling": null, "electron_polaron_binding_meV": null, "electron_polaron_mass_m_e": null, "hole_frohlich_coupling": null, "hole_polaron_binding_meV": null, "hole_polaron_mass_m_e": null, "mean_longitudinal_polar_phonon_meV": null}, "structure": {"cell": {"a": 18.381, "b": 3.945, "c": 6.868, "beta": 98.83}, "sites": [["La", "2a", 0, 0, 0], ["Bi", "2a", 0.1603, 0, 0.4191], ["Bi", "2a", 0.3268, 0, 0.0875], ["Bi", "2a", 0.494, 0, 0.5027], ["Bi", "2a", 0.6639, 0, 0.8799], ["Bi", "2a", 0.8231, 0, 0.6035], ["O", "2a", 0.0418, 0, 0.3732], ["O", "2a", 0.133, 0, 0.0575], ["O", "2a", 0.2248, 0, 0.7384], ["O", "2a", 0.3374, 0, 0.4284], ["O", "2a", 0.4417, 0, 0.1295], ["O", "2a", 0.5451, 0, 0.8274], ["O", "2a", 0.6304, 0, 0.541], ["O", "2a", 0.8439, 0, 0.9406], ["O", "2a", 0.9374, 0, 0.6509]], "relaxed_in": "r²SCAN+rVV10", "starting_structure": "a calculated one from the Alexandria database"}, "ground_state": {"method": "r²SCAN+rVV10", "program": "dft", "energy_above_hull_meV_per_atom": 76, "magnetic_order": "none"}, "notes_on_the_results": {"notes": ["A vibration at Γ is imaginary, at 116i cm⁻¹, so the crystal would distort. That vibration's kinetic energy is 61% O and 38% Bi.", "ε∞ is 6.05. What follows is for the undistorted crystal, and leaves out any vibration that stays imaginary with the long wave's own field. By the others, 1/ε∞ − 1/ε₀, as a mean over directions, is 0.163. The longitudinal polar modes that screen most lie between 17 and 70 meV. One mean stands for them only roughly. Of all this, only ε∞ counts as a value.", "Electrons, at the zone-boundary point k = (0.5, 0.5, −0.5): the conductivity mass is 0.97, and α uses ⟨√m⟩² = 1.8. Summed over the polar modes, α is 4.04, and with a mean phonon of 42 meV the length √(ħ/2mω) is 7.2 Å. The polaron is bound by 181 meV, and its mass is 3.5. With the band's anisotropy, the coupling is taken to add to the polaron's mass as α = 4.85 would in a round band. By direction and band, the masses run from about 0.73 to 62 or more, so one mass stands for them only roughly. None of these numbers for the electrons counts as a value, since the crystal would distort, and since their band is so far from a parabola that the fitted conductivity mass may be far too light.", "Holes, at the zone-boundary point k = (0.5, 0.5, −0.5): the conductivity mass is 2.7, and α uses ⟨√m⟩² = 7.7. Summed over the polar modes, α is 8.12, and with a mean phonon of 43 meV the length √(ħ/2mω) is 3.4 Å. The polaron is bound by 430 meV, and its mass is 1600. With the band's anisotropy, the coupling is taken to add to the polaron's mass as α = 14.15 would in a round band. By direction and band, the masses run from about 1.0 to 70 or more, so one mass stands for them only roughly. The polaron's binding and mass are unsure, since so strongly coupled a carrier may well trap itself and hop, which a large polaron's model doesn't describe. None of these numbers for the holes counts as a value, since the crystal would distort."]}, "run_times": {"this_property": ["r²SCAN+rVV10 finite-difference Γ-point phonons with their ground state (15 atoms, 80 k-points): 4.8 min on 16 vCPUs (AMD EPYC).", "r²SCAN DFPT permittivity and Born charges with their ground state (15 atoms, 80 k-points, further k-points of its own for the field's response): 37 s on 16 vCPUs (AMD EPYC).", "r²SCAN+rVV10 single point with band energies (15 atoms, 36 k-points, bands at 189 k-points): 25 s on 16 vCPUs (AMD EPYC).", "Together these used 94 vCPU-minutes."]}}